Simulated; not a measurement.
{"series": "Guests put into the same voids of amorphous Pd₈₀Si₂₀, in which only the guest changes", "guest": "Sn", "host": "amorphous Pd₈₀Si₂₀", "what": "One extra Sn atom, put in turn into each cell's roomiest void and the roomiest that lies 4.5 Å or more from that, and the lowest way that was found out of the place in which it comes to rest. That can be the site of a host atom, which it has pushed away. These are single hops, often uphill or with neighbours moving too, and not a path across the film.", "method": "Plane-wave PAW DFT in our DFT code, in neutral cells at the host's own lattice, with a Gaussian smearing of 0.1 eV and no vibrational terms. r²SCAN relaxed the atoms to about 0.025 eV/Å, and ran climbing-image elastic bands to 0.06, at the one k-point (¼, ¼, ¼) and without the program's default test that a top has only one unstable direction. Its energies are single points with a search for lower electronic states, on a shifted 2×2×2 mesh, with a smooth cutoff centred on 510 eV, and are extrapolated to no smearing. PBEsol and RPBE have the same structures, scaled to the host's volume in that functional, with no relaxation or search of their own, so a very low barrier can come out negative. They start from r²SCAN's state, or for a foreign guest from V to Ni afresh, with a moment on it.", "search": "The learned potential PET-MAD-S 1.6 let the guest fall, up to six times, to any lower state that it found within 2 Å or behind a barrier under 0.3 eV. It then pulled it in up to 16 directions until it rested in a well 2 Å or more away, and relaxed up to six of those paths. r²SCAN ran up to four of the lowest. From r²SCAN's start, another learned potential then made bands to up to 32 points around the guest, and r²SCAN ran up to three of the lowest. Where r²SCAN met a lower start, both searches proposed again from there, for up to six rounds in all. r²SCAN's lowest band from the last start that moves the guest 1.8 Å or more is given, with any that ends in a well preferred.", "definitions": "The solution energy is the cell's with the guest, less the host's and that of an atom of the guest's element. Where the host relaxed to a lower state once the guest was taken out, that state is the reference (host_settled_by_eV). The barrier is the path's top over its start, and the top over the element is the sum of those two. Any settling of the glass along the path counts in its top and end. An element's reference is its crystal, relaxed in each functional: white (β) Sn. A rate is (kT/h) exp(−barrier/kT), with that prefactor assumed, for a guest that is already at the start. It ignores the hop back, and so is no rate of diffusion. Neighbours lie within 0.45 Å of the sum of the two covalent radii. Charges and volumes are Bader's, and are null where the program warned of unstable basins at or beside the guest, and for Be, whose charges proved erratic. Moments are Hirshfeld's, and in a host that is otherwise no magnet a small one on the cell alone may be an artefact. atoms_near lists those within 3.6 Å of the guest, by their x, y and z from it in Å. band is at the one k-point, and gives each image's distance of the guest from its start in Å, and its energy in eV. Of the other bands, an unfinished one was usually stopped as too high, so its top is no saddle, and one to no well ends under 0.05 eV below its top. band's_warnings are the program's own codes. estimated_change_at_a_relaxed_volume_eV comes from the pressures and the bulk modulus, and isn't included in any value.", "lab_check": "This missed its check. In 16 scored cases in Pd–Cu–Si and Fe–Ni–B glasses, the main method's mean barrier was on average 58% from the measured activation energy of diffusion (as tabulated by Faupel et al., Rev. Mod. Phys., 2003), and too low in all, where our mark was 25%. So these single hops' barriers and rates shouldn't be taken for those of long-range diffusion. Changes between guests in one glass were off by a mean of 0.84 eV, or 95% of their measured size, and 29 of the 45 over 0.3 eV had the right sign. No solution energy was checked.", "known_errors": "Sites differ, so in nitrides and carbides a case's mean solution energy has a standard error of about 0.24 eV (34% of its typical size), and its mean barrier one of 0.23 eV (18%). In other hosts those are 0.16 eV (26%) and 0.18 eV (16%). A missed path leaves a barrier too high, and a missed site leaves a solution energy too high and usually its barrier too low. A settling of the glass that no run exposed counts as binding, and leaves a solution energy too low. The later rounds of the search lowered the first round's top by over 0.1 eV in 161 of 791 voids. In 5% of hops the motion across the top is chiefly the host's, so the barrier of the guest's own step may differ. In 15 cases, a search twice as hard from another seed moved 90 solution energies by a mean of 0.24 eV (31% of their mean size): 22 down and 14 up by over 0.1 eV, and at worst by 2.0. It moved 88 barriers by a mean of 0.29 eV (22% of their mean size): 22 down and 24 up by over 0.1 eV, and at worst by 2.5. It moved those 15 cases' mean barriers by a mean of 0.16 eV (12% of their mean size). Going from the one k-point to the mesh moved 1309 barriers of voids and vacancies by a mean of 0.05 eV (5% of their mean size), and a 3×3×3 mesh then moved 16 voids' barriers by a mean of 0.02 eV (1% of their mean size). VASP's r²SCAN, on the same structures, differed from 23 barriers by a mean of 0.005 eV (0.5% of their mean size). The test of a top's order left 13 voids' barriers unchanged, 12 of them in metallic glasses. Three more, in trial cells of nitrides, gave no comparison, as the repeat found a lower start. No larger cell was tried.", "the_host": {"cells": "3 periodic cells with no surface, chosen from four or five for a low energy and no strong Bragg peak, though so small a cell can be partly ordered or demixed. Learned potentials quenched them from the melt (NEP89, under 1 GPa, at about 2 and 8 K/ps). The learned PET-MAD-S 1.6 annealed each briefly and kept whichever of 490 or more local disturbances, swaps of unlike atoms among them, lowered it, and r²SCAN relaxed it to about zero stress. Such a glass can still settle further, and a deposited film can be more porous, less pure or crystalline.", "atoms_in_a_cell": {"Pd": 80, "Si": 20}, "in_r²SCAN_without_spin": {"density_g_cm3": 10.2, "one_cell's_rough_bulk_modulus_GPa": 170, "states_at_the_Fermi_level_per_eV_and_atom": 0.42, "mean_Bader_charges_e": {"Pd": -0.27, "Si": 1.08}}}, "over_the_voids": {"solution_energy_eV": {"count": 6, "mean": {"r²SCAN": -0.62, "PBEsol": -0.65, "RPBE": -0.6}, "r²SCAN's_range": [-1.04, -0.16], "r²SCAN's_standard_error": 0.15, "methods'_agreement_beyond_0.05_eV": {"on_each_member's_sign": {"agree": 5, "disagree": 0, "too_close_to_tell": 1}, "on_each_pair's_order": {"agree": 14, "disagree": 0, "too_close_to_tell": 1}}}, "barrier_eV": {"count": 6, "mean": {"r²SCAN": 0.99, "PBEsol": 1.04, "RPBE": 0.93}, "r²SCAN's_range": [0.55, 1.61], "r²SCAN's_standard_error": 0.17, "methods'_agreement_beyond_0.05_eV": {"on_each_member's_sign": {"agree": 6, "disagree": 0}, "on_each_pair's_order": {"agree": 13, "disagree": 0, "too_close_to_tell": 2}}}, "top_over_the_element_eV": {"count": 6, "mean": {"r²SCAN": 0.37, "PBEsol": 0.39, "RPBE": 0.33}, "r²SCAN's_range": [0.57], "r²SCAN's_standard_error": 0.06, "methods'_agreement_beyond_0.05_eV": {"on_each_member's_sign": {"agree": 6, "disagree": 0}, "on_each_pair's_order": {"agree": 10, "disagree": 2, "too_close_to_tell": 3}}}}, "voids": [{"cell": 1, "solution_energy_eV": {"r²SCAN": -0.16, "PBEsol": -0.01, "RPBE": -0.19}, "barrier_eV": {"r²SCAN": 0.55, "PBEsol": 0.34, "RPBE": 0.53}, "top_over_the_element_eV": {"r²SCAN": 0.39, "PBEsol": 0.33, "RPBE": 0.34}, "end_over_start_eV": {"r²SCAN": -0.24, "PBEsol": -0.48, "RPBE": -0.22}, "log10_of_the_hop's_rate_per_s": {"100 °C": {"r²SCAN": 5.5, "PBEsol": 8.3, "RPBE": 5.7, "spread": 2.8}, "400 °C": {"r²SCAN": 9.0, "PBEsol": 10.6, "RPBE": 9.2, "spread": 1.6}}, "in_r²SCAN": {"start's_distance_from_the_void_Å": 3.2, "at_the_start": {"neighbours": {"Pd": {"count": 9, "shortest_Å": 2.57, "mean_Å": 2.73}}, "charge_e": 0.89, "volume_Å³": 15.5, "moment_μB": 0.0, "atoms_near": "Pd 0.44 -2.53 -0.21; Pd -0.41 1.68 1.92; Pd -1.63 -1.09 -1.73; Pd 2.21 0.44 -1.40; Pd 2.13 0.83 1.36; Pd -1.89 -1.75 1.03; Pd -0.28 1.65 -2.25; Pd -2.69 1.05 0.28; Si -1.13 2.76 -0.27; Pd 0.20 -0.91 2.86; Pd 1.33 2.96 -0.19; Pd 0.64 -0.75 -3.38"}, "host_atoms_displaced_over_1_Å_at_the_start": {"Pd": 4, "Si": 1}, "rise_in_the_cell's_pressure_on_insertion_GPa": 3.49, "estimated_change_at_a_relaxed_volume_eV": {"solution_energy": -0.33, "barrier": 0.09}, "at_the_top": {"neighbours": {"Pd": {"count": 9, "shortest_Å": 2.52, "mean_Å": 2.76}}, "charge_e": 0.84, "volume_Å³": 16.2, "moment_μB": 0.0, "atoms_near": "Pd -1.81 1.39 1.07; Pd 2.44 -0.81 -0.14; Pd -0.12 -2.13 -1.59; Pd -0.33 -1.77 2.00; Pd 1.37 0.31 -2.39; Pd -2.00 -0.01 -2.01; Pd 0.42 0.78 2.77; Pd 0.70 2.70 -0.84; Pd -2.33 -1.85 0.04; Si -1.88 2.34 -1.15; Si 2.80 1.58 -0.77; Si -0.08 -3.54 0.41"}, "moving_most_across_the_top": "Pd, 2.5 Å from the guest", "at_the_end": {"neighbours": {"Pd": {"count": 9, "shortest_Å": 2.59, "mean_Å": 2.77}, "Si": {"count": 1, "shortest_Å": 2.84, "mean_Å": 2.84}}, "charge_e": 0.81, "volume_Å³": 15.9, "moment_μB": 0.0}, "jump_Å": 4.42, "neighbours_left_behind": 9, "other_atoms_that_moved_over_1_Å": ["Pd 2.5", "Pd 1.3", "Si 1.2", "Si 1.2", "Si 1.1", "Pd 1.1", "Pd 1.1", "Pd 1.1"], "band": [[0.0, 0.0], [0.2, 0.29], [0.6, 0.57], [1.1, 0.31], [1.1, 0.63], [1.9, 0.56], [2.5, 0.43], [2.7, 0.54], [3.1, 0.32], [3.9, 0.1], [4.4, -0.15]], "other_bands'_tops_eV": ["1.38", "1.55", "0.74 (to no well)", "1.10 (unfinished)", "1.14 (unfinished)"], "moved_with_spin": false, "rise_in_the_cell's_pressure_from_start_to_top_GPa": -0.54}}, {"cell": 1, "solution_energy_eV": {"r²SCAN": -0.55, "PBEsol": -0.59, "RPBE": -0.53}, "barrier_eV": {"r²SCAN": 0.94, "PBEsol": 0.88, "RPBE": 0.83}, "top_over_the_element_eV": {"r²SCAN": 0.39, "PBEsol": 0.29, "RPBE": 0.3}, "end_over_start_eV": {"r²SCAN": 0.88, "PBEsol": 0.8, "RPBE": 0.78}, "log10_of_the_hop's_rate_per_s": {"100 °C": {"r²SCAN": 0.1, "PBEsol": 1.0, "RPBE": 1.7, "spread": 1.6}, "400 °C": {"r²SCAN": 6.1, "PBEsol": 6.6, "RPBE": 6.9, "spread": 0.8}}, "in_r²SCAN": {"start's_distance_from_the_void_Å": 0.8, "at_the_start": {"neighbours": {"Pd": {"count": 9, "shortest_Å": 2.6, "mean_Å": 2.69}}, "charge_e": 0.85, "volume_Å³": 14.9, "moment_μB": 0.0, "atoms_near": "Pd 1.04 -2.26 0.77; Pd 1.32 1.19 1.91; Pd 1.08 -0.74 -2.28; Pd -1.76 -1.60 -1.16; Pd -1.23 0.94 -2.18; Pd -1.42 2.24 0.44; Pd 1.45 2.22 -0.70; Pd -0.92 -1.09 2.39; Pd 2.84 -0.32 -0.20; Si -2.53 0.42 1.61; Si 1.58 -0.97 2.74; Pd -3.41 0.57 -0.54; Si -0.40 3.06 -1.85"}, "host_atoms_displaced_over_1_Å_at_the_start": {"Pd": 1, "Si": 1}, "rise_in_the_cell's_pressure_on_insertion_GPa": 2.66, "estimated_change_at_a_relaxed_volume_eV": {"solution_energy": -0.2, "barrier": -0.06}, "at_the_top": {"neighbours": {"Pd": {"count": 7, "shortest_Å": 2.53, "mean_Å": 2.66}}, "charge_e": 0.84, "volume_Å³": 16.6, "moment_μB": 0.0, "atoms_near": "Pd -2.42 0.22 -0.70; Pd 1.32 -1.49 1.60; Pd 0.97 1.29 -1.99; Pd 2.38 1.02 0.50; Pd -1.18 0.41 2.38; Pd -0.77 -0.88 -2.52; Pd -1.79 -1.89 1.15; Pd -1.33 2.66 -1.28; Pd 2.76 -1.59 -0.62; Pd -0.60 -3.14 -1.05; Si 1.17 0.29 3.27"}, "moving_most_across_the_top": "the guest", "at_the_end": {"neighbours": {"Pd": {"count": 9, "shortest_Å": 2.57, "mean_Å": 2.72}}, "charge_e": 0.85, "volume_Å³": 15.7, "moment_μB": 0.0}, "jump_Å": 2.34, "neighbours_left_behind": 4, "other_atoms_that_moved_over_1_Å": ["Si 1.7", "Pd 1.4", "Pd 1.2", "Pd 1.1", "Pd 1.1", "Pd 1.0"], "band": [[0.0, 0.0], [0.1, 0.08], [0.2, 0.07], [0.2, 0.37], [0.2, 0.41], [0.2, 0.32], [0.3, 0.38], [0.8, 0.7], [1.6, 0.96], [2.1, 0.89], [2.3, 0.84]], "other_bands'_tops_eV": ["0.98", "1.42", "1.79", "1.40 (unfinished)", "1.64 (unfinished)"], "moved_with_spin": false, "rise_in_the_cell's_pressure_from_start_to_top_GPa": 0.37}}, {"cell": 2, "solution_energy_eV": {"r²SCAN": -0.28, "PBEsol": -0.26, "RPBE": -0.25}, "barrier_eV": {"r²SCAN": 0.56, "PBEsol": 0.71, "RPBE": 0.53}, "top_over_the_element_eV": {"r²SCAN": 0.28, "PBEsol": 0.45, "RPBE": 0.27}, "end_over_start_eV": {"r²SCAN": 0.12, "PBEsol": 0.25, "RPBE": 0.12}, "log10_of_the_hop's_rate_per_s": {"100 °C": {"r²SCAN": 5.4, "PBEsol": 3.3, "RPBE": 5.8, "spread": 2.5}, "400 °C": {"r²SCAN": 9.0, "PBEsol": 7.8, "RPBE": 9.2, "spread": 1.4}}, "in_r²SCAN": {"start's_distance_from_the_void_Å": 0.7, "at_the_start": {"neighbours": {"Pd": {"count": 10, "shortest_Å": 2.51, "mean_Å": 2.73}}, "charge_e": 0.89, "volume_Å³": 14.6, "moment_μB": 0.0, "atoms_near": "Pd -0.61 0.55 2.37; Pd -0.04 -2.46 -0.74; Pd -0.35 2.53 0.36; Pd 0.65 1.44 -2.13; Pd -1.62 -0.55 -2.06; Pd 2.38 -0.92 -0.85; Pd 2.23 1.45 0.80; Pd -2.69 0.54 0.43; Pd 1.63 -1.61 1.73; Si 0.94 -1.07 -2.69; Pd -2.21 -2.08 0.94; Si -0.59 -1.90 2.84"}, "host_atoms_displaced_over_1_Å_at_the_start": {"Pd": 2, "Si": 2}, "rise_in_the_cell's_pressure_on_insertion_GPa": 2.91, "estimated_change_at_a_relaxed_volume_eV": {"solution_energy": -0.23, "barrier": -0.13}, "at_the_top": {"neighbours": {"Pd": {"count": 8, "shortest_Å": 2.5, "mean_Å": 2.7}}, "charge_e": 0.87, "volume_Å³": 15.9, "moment_μB": 0.0, "atoms_near": "Pd 1.77 1.30 1.20; Pd 0.12 -0.79 2.40; Pd -0.91 -1.20 -2.05; Pd 1.42 0.71 -1.99; Pd -2.37 -0.66 0.69; Pd -1.92 1.77 -0.74; Pd 0.39 -2.98 -0.33; Pd -1.77 1.50 2.22; Pd 2.79 -1.66 -0.43; Si 1.52 -1.90 -2.37; Si -3.05 -0.27 -1.65; Si 2.29 2.61 -0.86"}, "moving_most_across_the_top": "the guest", "at_the_end": {"neighbours": {"Pd": {"count": 9, "shortest_Å": 2.57, "mean_Å": 2.73}}, "charge_e": 0.87, "volume_Å³": 15.6, "moment_μB": 0.0}, "jump_Å": 2.22, "neighbours_left_behind": 5, "other_atoms_that_moved_over_1_Å": ["Pd 2.3", "Pd 2.1"], "band": [[0.0, 0.0], [0.0, 0.15], [0.1, 0.32], [0.2, 0.38], [0.7, 0.49], [1.2, 0.57], [1.7, 0.48], [1.9, 0.41], [2.0, 0.31], [2.1, 0.25], [2.2, 0.21]], "other_bands'_tops_eV": ["0.57", "0.88", "1.35", "1.35", "0.78 (unfinished)", "0.98 (unfinished)"], "moved_with_spin": false, "rise_in_the_cell's_pressure_from_start_to_top_GPa": 0.73}}, {"cell": 2, "took_the_site_of_a_host_atom": "Pd", "barrier_eV": {"PBEsol": 1.03, "RPBE": 0.91}, "end_over_start_eV": {"PBEsol": 0.91, "RPBE": 0.7}, "log10_of_the_hop's_rate_per_s": {"100 °C": {"r²SCAN": 0.0, "PBEsol": -1.0, "RPBE": 0.6, "spread": 1.6}, "400 °C": {"r²SCAN": 6.0, "PBEsol": 5.5, "RPBE": 6.3, "spread": 0.8}}, "in_r²SCAN": {"start's_distance_from_the_void_Å": 1.2, "at_the_start": {"neighbours": {"Pd": {"count": 9, "shortest_Å": 2.57, "mean_Å": 2.7}}, "charge_e": 0.86, "volume_Å³": 15.1, "moment_μB": 0.0, "atoms_near": "Pd 0.97 2.36 -0.34; Pd 0.67 -1.76 1.77; Pd 1.78 -1.71 -0.91; Pd -2.13 0.71 1.36; Pd 0.79 0.53 -2.54; Pd -1.77 1.66 -1.22; Pd -2.30 -1.30 -0.61; Pd 2.54 0.32 1.09; Pd 0.22 1.78 2.34; Si -1.13 -0.72 -2.77; Pd -0.38 -3.16 -0.61"}, "host_atoms_displaced_over_1_Å_at_the_start": {"Pd": 10, "Si": 2}, "rise_in_the_cell's_pressure_on_insertion_GPa": 2.75, "estimated_change_at_a_relaxed_volume_eV": {"solution_energy": -0.21, "barrier": -0.11}, "at_the_top": {"neighbours": {"Pd": {"count": 9, "shortest_Å": 2.53, "mean_Å": 2.81}}, "charge_e": 0.89, "volume_Å³": 16.5, "moment_μB": 0.0, "atoms_near": "Pd -0.92 2.32 0.42; Pd 1.10 -1.08 2.01; Pd -0.32 -0.77 -2.50; Pd 2.23 0.31 -1.50; Pd 0.31 -2.67 -0.43; Pd -2.56 0.39 -0.87; Pd 0.21 1.95 -2.33; Pd 1.21 1.80 2.29; Pd -1.25 0.87 2.83; Pd 1.83 2.69 -0.16; Si -2.23 -1.93 -1.71; Pd 2.91 -1.85 -0.24; Pd 3.42 0.59 0.91"}, "moving_most_across_the_top": "the guest", "at_the_end": {"neighbours": {"Pd": {"count": 10, "shortest_Å": 2.56, "mean_Å": 2.75}}, "charge_e": 0.88, "volume_Å³": 15.9, "moment_μB": 0.0}, "jump_Å": 2.7, "neighbours_left_behind": 5, "other_atoms_that_moved_over_1_Å": ["Pd 1.4", "Si 1.4", "Pd 1.1"], "band": [[0.0, 0.0], [0.1, 0.05], [0.2, 0.09], [0.4, 0.18], [0.7, 0.3], [0.9, 0.49], [1.5, 0.75], [1.9], [2.3, 0.78], [2.6, 0.7], [2.7, 0.63]], "other_bands'_tops_eV": ["0.82", "0.82", "0.84", "1.16 (unfinished)", "1.26 (unfinished)"], "moved_with_spin": false, "rise_in_the_cell's_pressure_from_start_to_top_GPa": 0.65}}, {"cell": 3, "solution_energy_eV": {"r²SCAN": -0.9, "RPBE": -0.84}, "barrier_eV": {"r²SCAN": 1.35, "PBEsol": 1.38, "RPBE": 1.28}, "top_over_the_element_eV": {"r²SCAN": 0.45, "PBEsol": 0.44, "RPBE": 0.44}, "end_over_start_eV": {"r²SCAN": 0.8, "PBEsol": 0.89, "RPBE": 0.8}, "log10_of_the_hop's_rate_per_s": {"100 °C": {"r²SCAN": -5.3, "PBEsol": -5.8, "RPBE": -4.4, "spread": 1.4}, "400 °C": {"r²SCAN": 3.1, "PBEsol": 2.8, "RPBE": 3.6, "spread": 0.8}}, "in_r²SCAN": {"start's_distance_from_the_void_Å": 4.5, "at_the_start": {"neighbours": {"Pd": {"count": 9, "shortest_Å": 2.6, "mean_Å": 2.66}}, "charge_e": 0.86, "volume_Å³": 15.1, "moment_μB": 0.0, "atoms_near": "Pd 1.93 0.08 -1.74; Pd 1.50 -0.64 2.03; Pd -2.58 -0.30 -0.23; Pd -1.45 1.56 1.56; Pd -0.70 -1.64 -1.95; Pd 1.77 1.82 0.82; Pd 1.40 -2.32 -0.24; Pd -0.91 1.21 -2.26; Pd -1.28 -1.07 2.18"}, "host_atoms_displaced_over_1_Å_at_the_start": {"Pd": 28, "Si": 9}, "rise_in_the_cell's_pressure_on_insertion_GPa": 2.56, "estimated_change_at_a_relaxed_volume_eV": {"solution_energy": -0.19, "barrier": -0.11}, "at_the_top": {"neighbours": {"Pd": {"count": 9, "shortest_Å": 2.55, "mean_Å": 2.75}}, "charge_e": 0.87, "volume_Å³": 15.8, "moment_μB": 0.0, "atoms_near": "Pd 1.46 -0.92 -1.88; Pd -2.13 -1.35 -0.43; Pd -1.95 0.76 1.50; Pd 2.39 0.90 0.63; Pd 0.52 1.81 -1.85; Pd 1.64 -1.68 1.32; Pd -1.01 -1.74 2.16; Pd -2.50 1.28 -1.21; Pd 0.42 0.33 3.06; Si -0.15 2.42 2.04; Pd -1.24 0.00 -3.31; Pd 1.34 3.32 0.30"}, "moving_most_across_the_top": "the guest", "at_the_end": {"neighbours": {"Pd": {"count": 10, "shortest_Å": 2.58, "mean_Å": 2.75}}, "charge_e": 0.85, "volume_Å³": 15.1, "moment_μB": 0.0}, "jump_Å": 2.05, "neighbours_left_behind": 4, "other_atoms_that_moved_over_1_Å": ["Pd 1.6", "Pd 1.3", "Pd 1.3", "Pd 1.2", "Pd 1.2", "Pd 1.2", "Pd 1.2", "Si 1.1", "Si 1.1", "Pd 1.1", "Pd 1.1", "Pd 1.1", "Pd 1.1"], "band": [[0.0, 0.0], [0.2, 0.27], [0.3, 0.69], [0.4, 0.91], [1.2, 1.37], [1.8, 1.15], [2.0, 0.94]], "other_bands'_tops_eV": ["1.44", "1.62 (unfinished)", "1.67 (unfinished)"], "moved_with_spin": false, "rise_in_the_cell's_pressure_from_start_to_top_GPa": 0.68}}, {"cell": 3, "solution_energy_eV": {"r²SCAN": -1.04, "PBEsol": -1.32, "RPBE": -0.93}, "barrier_eV": {"r²SCAN": 1.61, "PBEsol": 1.9, "RPBE": 1.5}, "top_over_the_element_eV": {"r²SCAN": 0.57, "PBEsol": 0.58, "RPBE": 0.58}, "end_over_start_eV": {"r²SCAN": 0.97, "PBEsol": 1.02, "RPBE": 0.87}, "log10_of_the_hop's_rate_per_s": {"100 °C": {"r²SCAN": -8.9, "PBEsol": -12.8, "RPBE": -7.4, "spread": 5.4}, "400 °C": {"r²SCAN": 1.1, "PBEsol": -1.1, "RPBE": 1.9, "spread": 3.0}}, "in_r²SCAN": {"start's_distance_from_the_void_Å": 2.7, "at_the_start": {"neighbours": {"Pd": {"count": 11, "shortest_Å": 2.6, "mean_Å": 2.77}}, "charge_e": 0.88, "volume_Å³": 14.9, "moment_μB": 0.0, "atoms_near": "Pd 1.37 -1.95 1.04; Pd -1.03 -2.20 -1.04; Pd 1.44 2.06 -0.84; Pd -0.84 1.07 2.29; Pd 1.03 -0.14 -2.47; Pd -1.29 2.38 -0.41; Pd 1.95 0.74 1.87; Pd -2.81 0.04 0.18; Pd -1.24 -1.77 1.83; Pd -1.76 0.13 -2.40; Pd 2.99 -0.25 -0.53"}, "host_atoms_displaced_over_1_Å_at_the_start": {"Pd": 13, "Si": 6}, "rise_in_the_cell's_pressure_on_insertion_GPa": 1.97, "estimated_change_at_a_relaxed_volume_eV": {"solution_energy": -0.12, "barrier": -0.18}, "at_the_top": {"neighbours": {"Pd": {"count": 10, "shortest_Å": 2.51, "mean_Å": 2.76}}, "charge_e": 0.86, "volume_Å³": 15.3, "moment_μB": 0.0, "atoms_near": "Pd -0.45 2.41 0.55; Pd 1.90 -1.23 -1.11; Pd -2.31 -0.20 1.13; Pd 0.14 -2.24 1.28; Pd 0.09 1.24 -2.28; Pd -0.76 -2.28 -1.34; Pd 2.24 1.67 -0.67; Pd 0.09 0.50 2.83; Pd -2.44 1.48 -1.32; Pd 2.84 -0.08 1.48; Si 2.48 -2.40 0.89"}, "moving_most_across_the_top": "the guest", "at_the_end": {"neighbours": {"Pd": {"count": 10, "shortest_Å": 2.65, "mean_Å": 2.77}}, "charge_e": 0.83, "volume_Å³": 15.5, "moment_μB": 0.0}, "jump_Å": 2.65, "neighbours_left_behind": 6, "other_atoms_that_moved_over_1_Å": ["Pd 2.6", "Pd 2.5"], "band": [[0.0, 0.0], [0.5, 1.2], [0.5, 1.45], [0.6, 0.87], [0.4, 0.31], [0.3, 0.27], [0.6, 0.86], [1.0, 1.25], [2.1, 1.54], [2.7, 1.42], [2.6, 0.93]], "other_bands'_tops_eV": ["1.63", "1.66", "1.99 (unfinished)", "2.00 (unfinished)"], "moved_with_spin": false, "rise_in_the_cell's_pressure_from_start_to_top_GPa": 1.22}}], "run_times": ["a search for paths on the learned potential PET-MAD-S 1.6 (101 atoms): 2,908 s on 16 vCPUs (Intel Xeon).", "r²SCAN relaxations and elastic bands in our DFT code, for a guest in a void, 14 runs (101 atoms): 25 to 190 s each on one H100.", "searches for saddles and their ends with a learned potential, and not DFT, 7 runs (101 atoms): 79 to 163 s each on one shared H100.", "searches for lower electronic states, and single points in r²SCAN, PBEsol and RPBE, in our DFT code, 7 runs (100 to 101 atoms): 33 to 97 s each on one H100.", "a search for paths on the learned potential PET-MAD-S 1.6 (101 atoms): 1,726 s on 4 vCPUs (AMD EPYC).", "r²SCAN relaxation of an element's crystal in our DFT code (2 atoms): 33 s on 8 vCPUs (AMD EPYC).", "PBEsol relaxation of an element's crystal in our DFT code (2 atoms): 26 s on 8 vCPUs (AMD EPYC).", "RPBE relaxation of an element's crystal in our DFT code (2 atoms): 28 s on 8 vCPUs (AMD EPYC).", "searches for lower electronic states, and single points in r²SCAN, PBEsol and RPBE, in our DFT code, 2 runs (100 atoms): 31 to 34 s each on one H200."]}